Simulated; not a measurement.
{"formula": "BaNi12B6", "space_group": "R-3m", "property": "electric field gradients and quadrupole couplings", "method": {"name": "r²SCAN", "program": "our DFT code", "known_error": "In our tests on 74 crystals, 83 quadrupole couplings of various elements lay typically 10% from the measured ones, and within 25% four times in five, though small ones can be far off."}, "notes": ["The gradients are for atoms at rest. Vzz is the tensor's principal value of largest size. A coupling is the size of eQVzz/h, for the isotope's tabulated quadrupole moment Q (Stone, IAEA, INDC(NDS)-0833, 2021). A site's number counts its element's sites in the structure's order."], "caution": "Some of these results are doubtful; see the notes after them.", "values": {"sites": {"Ba": {"Vzz_1e21_V_per_m2": 6.1, "asymmetry": 0.0, "isotope": "137Ba", "quadrupole_coupling_size_MHz": 34.8, "highest_NQR_line_MHz": 17.4}, "Ni1": {"Vzz_1e21_V_per_m2": 2.08, "asymmetry": 0.21, "isotope": "61Ni", "quadrupole_coupling_size_MHz": 8.13, "highest_NQR_line_MHz": 4.09}, "Ni2": {"Vzz_1e21_V_per_m2": 3.28, "asymmetry": 0.65, "isotope": "61Ni", "quadrupole_coupling_size_MHz": 12.8, "highest_NQR_line_MHz": 6.85}, "B": {"Vzz_1e21_V_per_m2": 0.68, "asymmetry": 0.12, "Vzz_axis": "at 77° to its shortest bond (to Ni)", "isotope": "11B", "quadrupole_coupling_size_MHz": 0.668, "highest_NQR_line_MHz": 0.335}}}, "structure": {"cell": {"a": 9.627, "c": 7.385}, "sites": [["Ba", "3a", 0, 0, 0], ["Ni", "18g", 0.367, 0, 0.5], ["Ni", "18h", 0.093, 0.907, 0.3738], ["B", "18h", 0.1385, 0.8615, 0.631]], "relaxed_in": "r²SCAN", "starting_structure": "a measured one from the Crystallography Open Database"}, "ground_state": {"method": "r²SCAN", "program": "our DFT code", "energy_above_hull_meV_per_atom": 0, "magnetic_order": "none"}, "notes_on_the_results": {"notes": ["Among the atoms of B, Vzz lies along 3 different directions.", "By Löwdin's projections, B's p orbital along the axis of Vzz holds 0.88 electrons, and the two across it 0.96 each on average. These counts move charge from anions to cations, so they compare only between sites with like neighbours, and to about 0.03 electron. In our tests an imbalance of under 0.2 electron followed the gradient poorly.", "The gradient at Ni1 and Ni2 is less sure than the known error says. In our repeats of gradients over 0.3 × 10²¹ V/m² that passed our other checks, our DFT code's and VASP's sizes differed by over a quarter at 17 of 48 sites of Ni and 12 of 44 of Ir, against 4% of all others.", "At Ba, Ni1 and Ni2, a coarser mesh of k-points may change the gradient by up to a quarter, or by 0.04 × 10²¹ V/m² where it is small."]}, "run_times": {"this_property": ["Our DFT code, r²SCAN single point with electric field gradients, 2 runs (19 atoms): 11 s (400 k-points) and 22 s (11×11×11 k-mesh) on 16 vCPUs (AMD EPYC).", "Our DFT code, r²SCAN single point (19 atoms, 400 k-points): 16 s on 16 vCPUs (AMD EPYC).", "Together these used 13 vCPU-minutes."]}}